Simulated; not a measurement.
{"formula": "SrMoF5", "space_group": "C2/c", "property": "refractive index and optical absorption", "method": {"name": "r²SCAN+U by independent particles, moved to HSE06's gap, without excitons, local fields, phonons or spin–orbit coupling", "program": "dft", "known_error": "We have no test on magnets, and in our tests on 54 other crystals with direct gaps over 1.2 eV, it missed the refractive index measured below the gap by 3% on average."}, "notes": ["In a magnet one shift for all transitions is crude, and those within an ion's own shell, which colour many such crystals, are missing.", "The onsets share the error of HSE06's gap. In our one test on a magnet of a 4d or 5d metal HSE06's gap was about 2 eV wider than the measured one, and in 44 magnetic insulators of 3d metals it missed by 0.7 eV on average.", "Coordinates of k are in the reciprocal axes of the conventional cell.", "The remaining notes are on the crystal's structure and ground state.", "The gap in r²SCAN+U may be too narrow, but a U on Mo or W can also open a gap in a crystal that is really a metal.", "r²SCAN+U can choose the wrong magnetic order, or give one to a crystal that really has none."], "caution": "Some of these results are doubtful; see the notes after them.", "values": {"refractive_index_at_long_wavelengths": 1.56, "electronic_permittivity": 2.44, "refractive_index_at_589_nm": 1.58, "refractive_index_at_589_nm_by_polarisation": {"at 63° from c": 1.56, "along b": 1.57, "at 27° from a": 1.6}, "birefringence_at_long_wavelengths": 0.038, "birefringence_at_589_nm": 0.04, "abbe_number": 56, "onset_of_direct_absorption_at_1_per_μm_eV": 4.51, "onset_above_band_gap_eV": 0.43, "onset_of_direct_absorption_at_10_per_μm_eV": 7.31, "direct_absorption_at_589_nm_per_μm": 0, "efficiency_of_an_ideal_solar_cell_0.5_μm_thick_by_direct_absorption_percent": 0.0}, "structure": {"cell": {"a": 6.599, "b": 9.137, "c": 8.836, "beta": 125.57}, "sites": [["Sr", "4e", 0, 0.1348, 0.25], ["Mo", "4c", 0.25, 0.25, 0], ["F", "4e", 0, 0.86, 0.25], ["F", "8f", -0.0503, 0.3067, 0.0043], ["F", "8f", 0.235, 0.0666, 0.1233]], "relaxed_in": "r²SCAN+U (U = 2.7 eV on Mo)", "starting_structure": "a calculated one from the Alexandria database"}, "ground_state": {"method": "r²SCAN+U", "program": "dft", "energy_above_hull_meV_per_atom": 51, "magnetic_order": "antiferromagnetic"}, "notes_on_the_results": {"notes": ["Every transition is moved down by 0.25 eV, which makes the least direct gap 4.10 eV, as in HSE06. The band gap in HSE06 is 4.08 eV, and without phonons nothing is absorbed between the two.", "The transition across r²SCAN+U's least direct gap, at the zone-boundary point k = (0.5, 0.5, −0.5), is forbidden or nearly so: its Kane energy 2|p|²/m is under 0.01 eV. No transition at that point up to 3.0 eV higher has a mean Kane energy of 1 eV.", "Direct absorption that is under 1 per μm, but can still matter in a thick piece, begins at the least direct gap of 4.10 eV.", "Some polarisation reaches 1 per μm at 4.48 eV, but from 5.18 to 5.86 eV none does, and only at 6.88 eV do they all. The first polarisation lies at 57° from c and the last at 6° from a, 62° apart. In between, the strongest absorption falls back to 0.11 per μm, at 5.60 eV.", "Up to 11 eV, the mean ε₂, smoothed by 0.1 eV, has peaks of 0.14 at 5.1 eV, 2.6 at 8.7 eV and 3.0 at 9.8 eV.", "A weaker band lies below the main absorption, and the onset at 1 per μm may be either's.", "The remaining notes are on the crystal's structure and ground state.", "The crystal's relaxation moved far from the starting structure.", "Started from a learned potential's guess instead, DFT relaxes the crystal into another form, with space group C2/c and 13.50 Å³ per atom, which is 31 meV per atom lower, and which the energy above the hull doesn't count.", "Another structure of this formula, one built by analogy in space group C2/c too but with its atoms arranged differently, lies 26 meV per atom below the crystal."]}, "run_times": {"this_property": ["HSE06 single point with band energies (14 atoms, 24 k-points, bands at 2 k-points, spin-polarised): 48 s on 16 vCPUs (AMD EPYC).", "PBEsol+U single point (14 atoms, 12 k-points, spin-polarised): 28 s on 4 vCPUs (Intel Xeon).", "HSE06 single point (14 atoms, 24 k-points, spin-polarised): 23 s on 16 vCPUs (AMD EPYC).", "r²SCAN+U single point with independent-particle optics (14 atoms, 192 k-points, 125 bands, k·p interpolation between the k-points, spin-polarised): 76 s on 16 vCPUs (AMD EPYC).", "r²SCAN+U single point with independent-particle optics (14 atoms, 192 k-points, 1 k-point for the optics, 46 empty bands, spin-polarised): 52 s on 16 vCPUs (Intel Xeon).", "Together these used 55 vCPU-minutes."]}}